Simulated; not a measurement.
{"formula": "Cs2Hg3Sn2S8", "space_group": "P-1", "property": "Mössbauer parameters", "of": {"nucleus": "119Sn"}, "method": {"name": "r²SCAN+rVV10", "program": "dft", "known_error": "In our tests its isomer shifts missed 27 measured ones by 0.12 mm/s on average, and its splittings were typically a quarter off, and too large for tin(II)."}, "notes": ["The parameters are for atoms at rest. Velocities are for the γ ray of 23.87 keV. The splitting has the sign of eQVzz, for the excited level's tabulated quadrupole moment Q of −132 mb (Stone, IAEA, INDC(NDS)-0833, 2021).", "The isomer shift is against CaSnO₃ or SnO₂, from the density at the nucleus by a straight line that is fitted to the measured shifts of 27 sites. How well it ranks similar crystals hasn't been tested.", "Spin–orbit coupling is left out, which can move the gradients at and beside Hg and Sn. In our tests it moved some heavy elements' by next to nothing, and Bi's in Bi₂Se₃ by over half.", "The remaining notes are on the crystal's structure and ground state.", "The gap in r²SCAN+rVV10 is typically 20 to 30% too narrow, by our tests."], "structure": {"cell": {"a": 6.818, "b": 7.895, "c": 9.124, "alpha": 107.66, "beta": 92.71, "gamma": 109.44}, "sites": [["Cs", "2i", 0.3877, 0.5423, 0.7524], ["Hg", "1a", 0, 0, 0], ["Hg", "2i", 0.1652, 0.9135, 0.622], ["Sn", "2i", 0.2432, 0.8328, 0.2379], ["S", "2i", -0.0068, 0.6987, -0.0036], ["S", "2i", 0.1662, 0.6364, 0.3982], ["S", "2i", 0.2272, 0.1362, 0.3842], ["S", "2i", 0.4245, 0.1385, 0.8507]], "relaxed_in": "r²SCAN+rVV10", "starting_structure": "a calculated one from the Materials Project"}, "values": {"sites": {"Sn": {"isomer_shift_mm_per_s": 1.34, "quadrupole_splitting_mm_per_s": -0.4, "Vzz_1e21_V_per_m2": 4.39, "asymmetry": 0.76, "Vzz_axis": "at 89° to its shortest bond (to S)"}}}, "ground_state": {"method": "r²SCAN+rVV10", "program": "dft", "energy_above_hull_meV_per_atom": 0, "magnetic_order": "none"}, "notes_on_the_results": {"notes": ["By Löwdin's projections, Sn's valence shell holds 1.17 s and 2.02 p electrons, of which the p orbital along the axis of Vzz holds 0.65 electrons, and the two across it 0.68 each on average. These counts move charge from anions to cations, so they compare only between sites with like neighbours, and to about 0.03 electron. In our tests an imbalance of under 0.2 electron followed the gradient poorly. In a few test crystals an s electron was worth about +3.6 mm/s of shift, and a p electron −0.4."]}, "run_times": {"this_property": ["r²SCAN+rVV10 single point with electric field gradients (15 atoms, 100 k-points): 16 s on 16 vCPUs (AMD EPYC).", "r²SCAN+rVV10 single point (15 atoms, 100 k-points): 19 s on 16 vCPUs (AMD EPYC).", "Together these used 9.3 vCPU-minutes."]}}